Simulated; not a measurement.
{"formula": "La3In2", "space_group": "P4/mbm", "property": "orbital make-up of the electronic states", "method": {"name": "r²SCAN, with Löwdin's projections of the states", "program": "our DFT code", "known_error": "In our tests on 61 crystals, our DFT code and VASP agreed within 0.05 eV on a centre and 1 point on a share nine times in ten, but another choice of orbitals often changes a share by 10 to 60% of itself, and typically moves a centre by 0.1 eV, or by 0.3 for an early metal's d and 0.7 for a metal's p."}, "notes": ["Our DFT code projects the states on free atoms' orbitals, made orthogonal by Löwdin's method, and our own script averages over energy, so counts and shares are approximate.", "A shell's centre is the mean energy of the middle 80% of its filled states, over all its element's atoms, and its marks are the means around their 10% and 90% points. Its count includes its share of the bonds, so a formally empty shell has one too.", "Energies are from the Fermi level, and states are counted down to −12 eV, or −17 for La 5d, In 5s and In 5p. A shell may have gaps between its marks, so its centre is a mean and needn't be a level. Weight in a distant band can pull a mark far out, and the centre too.", "Densities of states are of both spins, and are converged to about 5%, except beside narrow peaks and in dips. Those at the Fermi level are averaged over about 0.1 eV, so beside a steep edge they take in its tail.", "The rest of the states lies in shells that aren't named, such as most elements' outer s, or in no orbital, as between the atoms. Most metals' empty p shells aren't projected on, so their neighbours' counts and shares take in part of that weight.", "The d shell of La is wide enough to take in part of the neighbours' states, so its weight in the filled states and at the Fermi level can be too high.", "The f shell of La is empty in the free atom, so its count is mixed in from other states, and its weight in the filled states and at the Fermi level depends much on the projection.", "These states are calculated without spin–orbit coupling, which would split In 5p."], "caution": "The crystal's structure or ground state is in some doubt; see the notes after the results.", "structure": {"cell": {"a": 8.454, "c": 4.797}, "sites": [["La", "2a", 0, 0, 0], ["La", "4h", 0.1724, 0.6724, 0.5], ["In", "4g", 0.3783, 0.8783, 0]], "relaxed_in": "r²SCAN", "starting_structure": "a calculated one from the Alexandria database"}, "values": {"filled_shells": {"La 5d": {"electrons_per_atom": 2.0, "centre_eV": -1.05, "lower_mark_eV": -4.1, "upper_mark_eV": -0.1}, "La 4f": {"electrons_per_atom": 0.1, "centre_eV": -0.62, "lower_mark_eV": -2.6, "upper_mark_eV": -0.1}, "In 5s": {"electrons_per_atom": 1.2, "centre_eV": -5.16, "lower_mark_eV": -6.2, "upper_mark_eV": -3.5}, "In 5p": {"electrons_per_atom": 2.2, "centre_eV": -1.11, "lower_mark_eV": -3.2, "upper_mark_eV": -0.2}}, "states_at_the_fermi_level_per_eV_per_atom": 1.03, "mean_states_per_eV_per_atom_in_ranges_from_the_fermi_level": {"−1.5 to 0 eV": 1.17, "−0.3 to 0 eV": 1.4, "0 to 0.3 eV": 0.65, "0 to 1.5 eV": 1.05}, "shares_at_the_fermi_level_percent": {"La 5d": 61, "In 5p": 25, "La 4f": 5, "In 5s": 1, "the rest": 7}, "states_at_the_fermi_level_per_eV_per_atom_of_its_element": {"La 5d": 1.05, "La 4f": 0.091, "In 5s": 0.016, "In 5p": 0.65}}, "ground_state": {"method": "r²SCAN", "program": "our DFT code", "energy_above_hull_meV_per_atom": 45, "magnetic_order": "antiferromagnetic", "kind_of_order_is_decided_in_this_method": false}, "notes_on_the_results": {"notes": ["Within 1.5 eV of the Fermi level the density of states, per eV and atom and averaged over about 0.1 eV, is highest (2.02) at +0.60 eV. It stays above half of that from +0.38 to +0.93 eV. Within 1.5 eV of the Fermi level it is lowest (0.49) at +0.25 eV.", "The remaining notes are on the crystal's structure and ground state.", "Another structure of this formula, one from Alexandria in space group Immm, lies 27 meV per atom below the crystal.", "The magnetic order is undecided, since the lowest states are too close to rank with confidence. Only some starts reach its moments, and DFT often gives such a metal moments that the real one lacks, so this one's may not be real.", "In its magnetic order, a distortion shifts atoms by up to 0.03 Å, which is averaged out in the structure that is given."]}, "run_times": {"this_property": ["Our DFT code, r²SCAN single point with density of states, 2 runs (10 atoms, 200 k-points, 896-point k-mesh for the density of states, spin-polarised): 2.8 to 6.8 min each on 16 vCPUs."]}}